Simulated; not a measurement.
{"formula": "CdAl4Sb4S", "space_group": "R3m", "property": "Raman spectrum", "method": {"name": "harmonic modes at Γ, from force constants by displacements in r²SCAN+rVV10, and Born charges and Raman tensors by perturbation theory in r²SCAN, with Placzek's formula for a powder's areas at 532 nm and 300 K, off resonance", "program": "The DFT code, with our own scripts for the modes, their symmetries and their areas", "known_error": "In our tests on 40 insulators, half of 110 measured Raman lines were met within 1.4%, and nine in ten within 7%; the line of largest area was the one that is measured strongest in 8 of 10 crystals (whose spectra we took from memory), and no efficiency was set against a measured one."}, "notes": ["Strongest means of largest area. Widths aren't calculated, and a narrow line may stand taller.", "Only a few kinds of bond are examined in naming a mode's motion, so it may also stretch others.", "Stability away from Γ wasn't calculated.", "The values leave out spin–orbit coupling.", "The remaining notes are on the crystal's structure and ground state.", "Without spin–orbit coupling, a narrow gap in r²SCAN+rVV10 of a compound of Sb, Te, Hg or Tl can be too wide as well as too narrow.", "With spin–orbit coupling a gap in r²SCAN+rVV10 is usually too narrow, so it needn't be nearer the real one than the gap without."], "caution": "Some of these results are doubtful; see the notes after them.", "structure": {"cell": {"a": 4.325, "c": 52.529}, "sites": [["Cd", "3a", 0, 0, 0], ["Al", "3a", 0, 0, 0.1961], ["Al", "3a", 0, 0, 0.3936], ["Al", "3a", 0, 0, 0.5973], ["Al", "3a", 0, 0, 0.7948], ["Sb", "3a", 0, 0, 0.1452], ["Sb", "3a", 0, 0, 0.5465], ["Sb", "3a", 0, 0, 0.744], ["Sb", "3a", 0, 0, 0.9475], ["S", "3a", 0, 0, 0.3504]], "relaxed_in": "r²SCAN+rVV10", "starting_structure": "a calculated one, made by putting other elements into a structure from the Materials Project or the Crystallography Open Database and relaxing it with the learned potential PET-OMat"}, "values": {"lines_allowed_by_symmetry": 18, "strongest_line_cm-1": 323, "strongest_line_percent_of_area": 18, "strongest_line_efficiency_1e-9_per_cm_per_sr": 780, "total_efficiency_1e-9_per_cm_per_sr": 4400, "lines": [{"frequency_cm-1": 33, "symmetry": "E", "area_percent_of_strongest": null, "kinetic_energy_and_motion": "Sb 53%, Cd 30%"}, {"frequency_cm-1": 39, "symmetry": "E", "area_percent_of_strongest": null, "kinetic_energy_and_motion": "Sb 68%, Cd 16%"}, {"frequency_cm-1": 48, "symmetry": "E", "area_percent_of_strongest": null, "kinetic_energy_and_motion": "Sb 68%, Cd 16%"}, {"frequency_cm-1": 51, "symmetry": "E", "area_percent_of_strongest": 3, "kinetic_energy_and_motion": "Sb 74%, Al 15%"}, {"frequency_cm-1": 83, "symmetry": "A1", "area_percent_of_strongest": 64, "kinetic_energy_and_motion": "Sb 68%, Cd 25%"}, {"frequency_cm-1": 96, "symmetry": "A1", "area_percent_of_strongest": 5, "kinetic_energy_and_motion": "Sb 71%"}, {"frequency_cm-1": 141, "symmetry": "A1", "area_percent_of_strongest": 34, "kinetic_energy_and_motion": "Sb 86%"}, {"frequency_cm-1": 171, "symmetry": "A1", "area_percent_of_strongest": 95, "kinetic_energy_and_motion": "Sb 62%, Cd 34%"}, {"frequency_cm-1": 196, "symmetry": "E", "area_percent_of_strongest": 43, "kinetic_energy_and_motion": "S 85%; stretches Cd–S"}, {"frequency_cm-1": 210, "symmetry": "A1", "area_percent_of_strongest": 85, "kinetic_energy_and_motion": "S 47%, Al 29%, Sb 16%; shifts AlS groups"}, {"frequency_cm-1": 314, "symmetry": "E", "area_percent_of_strongest": "<1", "kinetic_energy_and_motion": "Al 83%, Sb 17%; stretches Al–Sb"}, {"frequency_cm-1": 316, "symmetry": "E", "area_percent_of_strongest": 7, "kinetic_energy_and_motion": "Al 83%, Sb 17%; stretches Al–Sb"}, {"frequency_cm-1": 320, "symmetry": "E", "area_percent_of_strongest": 12, "kinetic_energy_and_motion": "Al 82%, Sb 17%; stretches Al–Sb"}, {"frequency_cm-1": 322, "symmetry": "A1", "area_percent_of_strongest": 69, "kinetic_energy_and_motion": "Al 86%; stretches Al–Sb"}, {"frequency_cm-1": 323, "symmetry": "E", "area_percent_of_strongest": 100, "kinetic_energy_and_motion": "Al 82%, Sb 17%; stretches Al–Sb"}, {"frequency_cm-1": 329, "symmetry": "A1", "area_percent_of_strongest": 14, "kinetic_energy_and_motion": "Al 93%; stretches Al–Sb"}, {"frequency_cm-1": 331, "symmetry": "A1", "area_percent_of_strongest": 16, "kinetic_energy_and_motion": "Al 90%; stretches Al–Sb"}, {"frequency_cm-1": 441, "symmetry": "A1", "area_percent_of_strongest": 19, "kinetic_energy_and_motion": "Al 61%, S 39%; stretches Al–S"}], "optical_modes_by_where_symmetry_allows_them": {"Raman and infrared": "9A1 + 9E"}, "mean_electronic_permittivity": 9.19}, "ground_state": {"method": "r²SCAN+rVV10", "program": "dft", "energy_above_hull_meV_per_atom": 16, "magnetic_order": "none"}, "notes_on_the_results": {"notes": ["Its lines under 50 cm⁻¹ aren't counted among the strongest, in the shares or in the efficiencies. They lie close to the laser's own line, and their areas go nearly as the inverse square of an unsure frequency. As calculated, and in percent of the strongest line above 50 cm⁻¹, those areas are 27 at 33, 10 at 39 and 20 at 48 cm⁻¹.", "The line at 171 cm⁻¹ is 95% as strong as the strongest, so a small error could make them change places.", "A spectrum might not resolve the strongest and the line at 321.6 cm⁻¹. As one line, they would have an efficiency of 1325 × 10⁻⁹ per cm and steradian, but only vibrations that symmetry makes equal count as one line here.", "With a least direct gap of only 0.99 eV in r²SCAN+rVV10, the Raman strengths are rough, and in our test a gap of 1.2 eV gave ZnO the wrong strongest line. They grow fast as a gap narrows, so any error in the gap shows in them, and a laser of 2.33 eV that is near the real gap, or above it, gives other strengths, by resonance.", "Polar modes are given at their transverse frequencies, with only the Raman area that is scattered within about 15 cm⁻¹ of those. Their longitudinal and oblique waves scatter at other frequencies, up to 456 cm⁻¹, and are left out of the lines, the total and the shares."]}, "run_times": {"this_property": ["r²SCAN+rVV10 finite-difference Γ-point phonons with their ground state (10 atoms, 100 k-points): 72 s on 16 vCPUs (AMD EPYC).", "r²SCAN DFPT permittivity and Born charges with their ground state (10 atoms, 100 k-points, 200-point k-mesh for the density and further k-points of its own for the field's response): 58 s on 16 vCPUs (AMD EPYC).", "r²SCAN DFPT Raman tensors and χ⁽²⁾ with their ground state (10 atoms, 49 k-points, 392-point k-mesh for the density and further k-points of its own for the field's response): 13 min on 16 vCPUs (AMD EPYC).", "Together these used 4.2 vCPU-hours."]}}